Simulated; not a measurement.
{"material": "MgAu on Si(111)", "family": "metallic compounds on silicon and germanium", "design": {"semiconductor": "Si", "face": "(111)", "contact": "MgAu"}, "name": "MgAu on Si(111)", "semiconductor": "Si", "semiconductor_face": "(111)", "contact": "MgAu", "contact_structure": "relaxed from COD 1510230", "contact_space_group": "Pm-3m", "spin": "none, so any magnetic order is left out", "terminating_element": null, "segregated_element": null, "method": "Periodic cells of alternating semiconductor and contact, each with two interfaces and its own orientation of the contact, which takes the strain. The learned potential PET-MAD chose each cell's endings and arrangement. Our DFT code then relaxed all but the semiconductor's middle in r²SCAN (PAW, 480 eV). A barrier joins r²SCAN's Fermi level to the bulk's HSE06 band edges through the electrostatic potential in that middle, with spin–orbit coupling in the valence edge. It and the interface energy are means of the cell's two interfaces. The interface energy is against the bulk semiconductor and the strained contact, whose strain energy is the learned potential's, at the chemical potentials given, which are in the middle of any range that is left free, and against the pure element for any added atoms. That with no reservoir has each cell at the potentials that favour it least, of those that the two crystals allow. A relaxation has settled once its forces are under 0.12 eV/Å and the next step promises under 0.03 eV, or once they are under 0.35 eV/Å and two steps have gained under 0.03 eV.", "check_against_measurements": {"summary": "This method failed its comparison with measurements on such contacts. Against published barriers of 12 compound contacts on Si and Ge, half of them sputtered nitrides and most with one reading, it was 0.30 eV off (root mean square). The difference between two contacts was 0.36 eV off, which is worse than the 0.26 eV of predicting none, and had the right sign in only 7 of 18 pairs that differ by 0.2 eV or more. Three of the nitrides, including the worst miss, had an amorphous layer at the interface, which the calculation lacks, but it fails without them too. SiGe and interface energies are unchecked. So these values are this method's, and aren't known to be a real contact's.", "properties": {}}, "notes": ["every interface is clean and at 0 K; the search lets the outer 3 to 4 Å of each crystal mix, which for a reactive metal can take up most or all of the contact, as that may be only 11 Å thick", "the search is short and can miss the lowest arrangement, and the barriers have no image lowering or band bending", "the k-mesh is shifted to leave out the zone's centre, so states at a band's very edge aren't sampled; a negative barrier means that the Fermi level lies in the band, and its size is rough", "VASP supplied the band edges' small steps from the k-mesh to the true extrema, and the spin–orbit shift"], "electron_barrier_eV": 0.66, "hole_barrier_eV": 0.46, "hse06_band_gap_eV": 1.12, "interface_energy_J_per_m2": 0.7, "interface_energy_with_no_reservoir_J_per_m2": 0.86, "values_are": "means over the cells", "cells_without_a_result": 0, "barrier_standard_error_eV": 0.07, "barrier_standard_error_is": "from the 0.14 eV by which such a contact's cells usually scatter", "chemical_potentials_against_the_elements_eV": {"Si": 0.0, "Mg": -0.61, "Au": -0.61}, "cells": [{"contact_face": "(110)", "contact_strains_percent": [1.8, -3.0], "area_angstrom2": 89.7, "formula": "Au36Mg36Si112", "electron_barrier_eV": 0.63, "hole_barrier_eV": 0.48, "interface_energy_J_per_m2": 0.57, "k_mesh": [4, 2, 1], "largest_force_eV_per_angstrom": 0.038, "relaxation_settled": true, "thickest_mixed_layer_angstrom": 0.0, "contact_atoms": 72, "contact_atoms_over_3.6_angstrom_from_the_semiconductors": 48, "structure_from_the_learned_potential": {"lattice_angstrom": [[0.0, 6.662, 0.0], [-13.463, -3.331, 0.0], [-2.297, -0.967, 39.086]], "species": ["Mg", "Mg", "Mg", "Mg", "Mg", "Mg", "Au", "Au", "Au", "Au", "Au", "Au", "Au", "Au", "Au", "Au", "Au", "Au", "Mg", "Mg", "Mg", "Mg", "Mg", "Mg", "Si", "Si", "Si", "Si", "Si", "Si", "Si", "Si", "Si", "Si", "Si", "Si", "Si", "Si", "Si", "Si", "Si", "Si", "Si", "Si", "Si", "Si", "Si", "Si", "Si", "Si", "Si", "Si", "Si", "Si", "Si", "Si", "Si", "Si", "Si", "Si", "Si", "Si", "Si", "Si", "Si", "Si", "Si", "Si", "Si", "Si", "Si", "Si", "Si", "Si", "Si", "Si", "Si", "Si", "Si", "Si", "Si", "Si", "Si", "Si", "Si", "Si", "Si", "Si", "Si", "Si", "Si", "Si", "Si", "Si", "Si", "Si", "Si", "Si", "Si", "Si", "Si", "Si", "Si", "Si", "Si", "Si", "Si", "Si", "Si", "Si", "Si", "Si", "Si", "Si", "Si", "Si", "Si", "Si", "Si", "Si", "Si", "Si", "Si", "Si", "Si", "Si", "Si", "Si", "Si", "Si", "Si", "Si", "Si", "Si", "Si", "Si", "Mg", "Mg", "Mg", "Mg", "Mg", "Mg", "Au", "Au", "Au", "Au", "Au", "Au", "Au", "Au", "Au", "Au", "Au", "Au", "Mg", "Mg", "Mg", "Mg", "Mg", "Mg", "Au", "Au", "Au", "Au", "Au", "Au", "Mg", "Mg", "Mg", "Mg", "Mg", "Mg", "Au", "Au", "Au", "Au", "Au", "Au", "Mg", "Mg", "Mg", "Mg", "Mg", "Mg"], "cartesian_positions_angstrom": [[-10.565, 3.814, -16.145], [-10.565, 0.475, -16.145], [-1.591, 3.751, -16.118], [-6.07, 3.75, -16.089], [-6.075, 0.538, -16.089], [-1.586, 0.535, -16.118], [-3.832, 5.486, -15.996], [-8.224, -1.184, -15.996], [-12.894, 2.148, -16.02], [-12.718, -1.19, -15.998], [-8.416, 2.143, -15.993], [-3.829, 2.127, -15.869], [-1.622, 5.473, -13.908], [-6.039, -1.187, -13.892], [-10.64, 2.141, -13.902], [-10.49, -1.189, -13.898], [-1.495, 2.131, -13.79], [-6.169, 2.132, -13.76], [-8.34, 3.808, -13.697], [-12.79, 0.478, -13.709], [-12.796, -2.858, -13.686], [-8.332, 0.475, -13.676], [-3.828, 3.802, -13.66], [-3.828, 0.479, -13.606], [-11.457, 2.19, -11.511], [-9.673, -1.142, -11.506], [-1.897, 5.518, -11.47], [-5.771, -1.144, -11.457], [-0.099, 2.195, -11.469], [-7.571, 2.195, -11.459], [-3.838, 2.209, -11.391], [-11.583, -0.028, -10.649], [-9.55, 3.303, -10.646], [-13.425, 3.298, -10.642], [-7.707, -0.033, -10.635], [-3.833, -0.03, -10.606], [-1.944, 3.327, -10.555], [-5.726, 3.328, -10.546], [-11.55, 0.004, -8.27], [-9.596, 3.332, -8.269], [-13.437, 3.333, -8.266], [-7.704, 0.0, -8.262], [-3.84, 0.004, -8.242], [-5.762, 3.341, -8.208], [-1.918, 3.339, -8.213], [-11.522, -2.215, -7.475], [-9.621, 1.113, -7.475], [-5.773, 1.11, -7.466], [-1.907, 1.108, -7.468], [-13.455, 1.118, -7.459], [-7.692, 4.447, -7.457], [-3.839, 4.449, -7.445], [-7.693, 4.442, -5.104], [-3.846, 4.442, -5.104], [-5.77, 1.11, -5.104], [0.0, 4.442, -5.104], [-1.923, 1.11, -5.104], [-9.616, 1.11, -5.104], [-11.539, -2.221, -5.104], [-5.77, -1.11, -4.318], [-1.923, 5.552, -4.318], [-3.846, 2.221, -4.318], [-11.539, 2.221, -4.318], [0.0, 2.221, -4.318], [-7.693, 2.221, -4.318], [-9.616, -1.11, -4.318], [-5.77, -1.11, -1.963], [-1.923, 5.552, -1.963], [-3.846, 2.221, -1.963], [-11.539, 2.221, -1.963], [0.0, 2.221, -1.963], [-7.693, 2.221, -1.963], [-9.616, -1.11, -1.963], [-3.846, 0.0, -1.178], [0.0, 6.662, -1.178], [-1.923, 3.331, -1.178], [-9.616, 3.331, -1.178], [-11.539, 0.0, -1.178], [-5.77, 3.331, -1.178], [-7.693, 0.0, -1.178], [-3.846, 0.0, 1.178], [0.0, 6.662, 1.178], [-1.923, 3.331, 1.178], [-9.616, 3.331, 1.178], [-11.539, 0.0, 1.178], [-5.77, 3.331, 1.178], [-7.693, 0.0, 1.178], [-1.923, 1.11, 1.963], [-11.539, -2.221, 1.963], [0.0, 4.442, 1.963], [-7.693, 4.442, 1.963], [-9.616, 1.11, 1.963], [-3.846, 4.442, 1.963], [-5.77, 1.11, 1.963], [-1.923, 1.11, 4.318], [-11.539, -2.221, 4.318], [0.0, 4.442, 4.318], [-7.693, 4.442, 4.318], [-9.616, 1.11, 4.318], [-3.846, 4.442, 4.318], [-5.77, 1.11, 4.318], [0.0, 2.221, 5.104], [-9.616, -1.11, 5.104], [-11.539, 2.221, 5.104], [-5.77, -1.11, 5.104], [-7.693, 2.221, 5.104], [-1.923, 5.552, 5.104], [-3.846, 2.221, 5.104], [-3.855, 2.214, 7.446], [-13.463, -1.118, 7.456], [-7.702, 2.212, 7.461], [-1.922, 5.553, 7.468], [-5.787, -1.11, 7.47], [-9.636, -1.115, 7.476], [-11.534, 2.218, 7.476], [-1.93, 3.321, 8.206], [-5.775, 3.322, 8.219], [-3.855, -0.003, 8.246], [-13.452, 3.33, 8.265], [-7.719, -0.003, 8.27], [-11.562, -0.0, 8.271], [-9.606, 3.329, 8.275], [-1.965, 3.331, 10.543], [-5.747, 3.333, 10.564], [-3.863, 0.028, 10.61], [-13.452, -3.298, 10.638], [-7.733, 0.031, 10.647], [-11.609, 0.026, 10.648], [-9.572, 3.358, 10.654], [-3.847, 4.45, 11.392], [-0.126, 4.464, 11.458], [-1.926, 1.142, 11.461], [-7.594, 4.465, 11.478], [-5.801, 1.14, 11.476], [-9.706, 1.139, 11.514], [-11.485, -2.193, 11.511], [-3.896, -0.488, 13.608], [-3.908, 2.849, 13.656], [-12.865, 2.849, 13.674], [-8.405, -0.482, 13.691], [-8.395, 2.841, 13.707], [-12.848, -0.486, 13.698], [-1.566, 4.514, 13.752], [-6.242, 4.531, 13.808], [-10.553, 1.189, 13.899], [-1.689, 1.184, 13.894], [-10.702, -2.159, 13.905], [-6.104, 1.174, 13.911], [-3.906, 4.524, 15.865], [-12.775, 1.18, 15.987], [-8.476, 4.509, 15.999], [-8.293, 1.172, 16.02], [-3.888, 1.166, 15.999], [-12.965, -2.158, 15.998], [-1.653, 6.112, 16.087], [-1.657, 2.906, 16.09], [-6.136, 2.897, 16.122], [-6.14, -0.542, 16.128], [-10.625, -0.489, 16.144], [-10.624, 2.843, 16.15], [-1.668, 1.178, 18.353], [-6.125, 1.181, 18.392], [-10.614, 1.176, 18.444], [-1.632, 4.508, 18.459], [-6.144, 4.504, 18.519], [-10.63, -2.152, 18.45], [-3.892, 2.878, 18.313], [-8.375, 2.857, 18.364], [-12.871, 2.845, 18.34], [-3.894, -0.522, 18.321], [-8.373, -0.502, 18.367], [-12.871, -0.49, 18.336], [-3.881, 1.18, 20.571], [-8.394, 1.179, 20.629], [-12.872, 1.176, 20.646], [-3.899, 4.505, 20.701], [-8.355, 4.506, 20.732], [-12.859, -2.154, 20.633], [-6.131, 2.808, 20.776], [-10.616, 2.847, 20.748], [-1.651, 6.188, 20.72], [-6.13, -0.454, 20.767], [-10.615, -0.492, 20.746], [-1.65, 2.829, 20.723]]}, "structure_relaxed_in_r2scan": {"lattice_angstrom": [[0.0, 6.662, 0.0], [-13.463, -3.331, 0.0], [-2.219, -0.964, 39.011]], "species": ["Mg", "Mg", "Mg", "Mg", "Mg", "Mg", "Au", "Au", "Au", "Au", "Au", "Au", "Au", "Au", "Au", "Au", "Au", "Au", "Mg", "Mg", "Mg", "Mg", "Mg", "Mg", "Si", "Si", "Si", "Si", "Si", "Si", "Si", "Si", "Si", "Si", "Si", "Si", "Si", "Si", "Si", "Si", "Si", "Si", "Si", "Si", "Si", "Si", "Si", "Si", "Si", "Si", "Si", "Si", "Si", "Si", "Si", "Si", "Si", "Si", "Si", "Si", "Si", "Si", "Si", "Si", "Si", "Si", "Si", "Si", "Si", "Si", "Si", "Si", "Si", "Si", "Si", "Si", "Si", "Si", "Si", "Si", "Si", "Si", "Si", "Si", "Si", "Si", "Si", "Si", "Si", "Si", "Si", "Si", "Si", "Si", "Si", "Si", "Si", "Si", "Si", "Si", "Si", "Si", "Si", "Si", "Si", "Si", "Si", "Si", "Si", "Si", "Si", "Si", "Si", "Si", "Si", "Si", "Si", "Si", "Si", "Si", "Si", "Si", "Si", "Si", "Si", "Si", "Si", "Si", "Si", "Si", "Si", "Si", "Si", "Si", "Si", "Si", "Mg", "Mg", "Mg", "Mg", "Mg", "Mg", "Au", "Au", "Au", "Au", "Au", "Au", "Au", "Au", "Au", "Au", "Au", "Au", "Mg", "Mg", "Mg", "Mg", "Mg", "Mg", "Au", "Au", "Au", "Au", "Au", "Au", "Mg", "Mg", "Mg", "Mg", "Mg", "Mg", "Au", "Au", "Au", "Au", "Au", "Au", "Mg", "Mg", "Mg", "Mg", "Mg", "Mg"], "cartesian_positions_angstrom": [[-10.59, 3.818, -16.12], [-10.587, 0.471, -16.122], [-1.614, 3.732, -16.088], [-6.099, 3.735, -16.063], [-6.099, 0.552, -16.069], [-1.605, 0.557, -16.089], [-3.842, 5.483, -15.99], [-8.227, -1.18, -15.98], [-12.929, 2.134, -16.011], [-12.731, -1.179, -15.969], [-8.45, 2.131, -15.983], [-3.856, 2.13, -15.884], [-1.651, 5.478, -13.894], [-6.027, -1.186, -13.881], [-10.666, 2.151, -13.885], [-10.472, -1.192, -13.871], [-1.485, 2.14, -13.736], [-6.188, 2.138, -13.727], [-8.346, 3.803, -13.695], [-12.795, 0.485, -13.695], [-12.802, -2.86, -13.682], [-8.343, 0.477, -13.67], [-3.838, 3.784, -13.657], [-3.837, 0.504, -13.608], [-11.453, 2.191, -11.496], [-9.675, -1.138, -11.486], [-1.892, 5.513, -11.458], [-5.77, -1.145, -11.449], [-0.1, 2.193, -11.455], [-7.569, 2.194, -11.453], [-3.834, 2.206, -11.376], [-11.587, -0.029, -10.648], [-9.545, 3.303, -10.648], [-13.418, 3.293, -10.646], [-7.71, -0.037, -10.638], [-3.83, -0.038, -10.606], [-1.941, 3.32, -10.548], [-5.727, 3.322, -10.547], [-11.552, 0.006, -8.272], [-9.588, 3.335, -8.273], [-13.434, 3.338, -8.27], [-7.701, 0.006, -8.266], [-3.836, 0.007, -8.246], [-5.758, 3.346, -8.208], [-1.917, 3.344, -8.209], [-11.517, -2.216, -7.477], [-9.622, 1.113, -7.476], [-5.77, 1.111, -7.467], [-1.904, 1.109, -7.467], [-13.454, 1.122, -7.457], [-7.688, 4.451, -7.457], [-3.838, 4.452, -7.444], [-7.693, 4.442, -5.104], [-3.846, 4.442, -5.104], [-5.77, 1.11, -5.104], [0.0, 4.442, -5.104], [-1.923, 1.11, -5.104], [-9.616, 1.11, -5.104], [-11.539, -2.221, -5.104], [-5.77, -1.11, -4.318], [-1.923, 5.552, -4.318], [-3.846, 2.221, -4.318], [-11.539, 2.221, -4.318], [0.0, 2.221, -4.318], [-7.693, 2.221, -4.318], [-9.616, -1.11, -4.318], [-5.77, -1.11, -1.963], [-1.923, 5.552, -1.963], [-3.846, 2.221, -1.963], [-11.539, 2.221, -1.963], [0.0, 2.221, -1.963], [-7.693, 2.221, -1.963], [-9.616, -1.11, -1.963], [-3.846, 0.0, -1.178], [0.0, 6.662, -1.178], [-1.923, 3.331, -1.178], [-9.616, 3.331, -1.178], [-11.539, 0.0, -1.178], [-5.77, 3.331, -1.178], [-7.693, 0.0, -1.178], [-3.846, 0.0, 1.178], [0.0, 6.662, 1.178], [-1.923, 3.331, 1.178], [-9.616, 3.331, 1.178], [-11.539, 0.0, 1.178], [-5.77, 3.331, 1.178], [-7.693, 0.0, 1.178], [-1.923, 1.11, 1.963], [-11.539, -2.221, 1.963], [0.0, 4.442, 1.963], [-7.693, 4.442, 1.963], [-9.616, 1.11, 1.963], [-3.846, 4.442, 1.963], [-5.77, 1.11, 1.963], [-1.923, 1.11, 4.318], [-11.539, -2.221, 4.318], [0.0, 4.442, 4.318], [-7.693, 4.442, 4.318], [-9.616, 1.11, 4.318], [-3.846, 4.442, 4.318], [-5.77, 1.11, 4.318], [0.0, 2.221, 5.104], [-9.616, -1.11, 5.104], [-11.539, 2.221, 5.104], [-5.77, -1.11, 5.104], [-7.693, 2.221, 5.104], [-1.923, 5.552, 5.104], [-3.846, 2.221, 5.104], [-3.857, 2.209, 7.446], [-13.468, -1.122, 7.458], [-7.703, 2.209, 7.46], [-1.924, 5.551, 7.468], [-5.791, -1.111, 7.47], [-9.64, -1.117, 7.478], [-11.535, 2.217, 7.477], [-1.935, 3.314, 8.207], [-5.777, 3.317, 8.216], [-3.86, -0.008, 8.248], [-13.456, 3.323, 8.268], [-7.724, -0.008, 8.274], [-11.569, -0.005, 8.274], [-9.605, 3.324, 8.277], [-1.965, 3.336, 10.545], [-5.752, 3.34, 10.558], [-3.867, 0.035, 10.61], [-13.451, -3.298, 10.641], [-7.743, 0.035, 10.653], [-11.613, 0.023, 10.65], [-9.571, 3.357, 10.656], [-3.852, 4.453, 11.382], [-0.126, 4.464, 11.455], [-1.929, 1.142, 11.453], [-7.595, 4.466, 11.466], [-5.806, 1.145, 11.467], [-9.71, 1.137, 11.504], [-11.487, -2.198, 11.491], [-3.896, -0.513, 13.619], [-3.905, 2.872, 13.665], [-12.86, 2.846, 13.678], [-8.401, -0.477, 13.694], [-8.399, 2.838, 13.704], [-12.849, -0.478, 13.706], [-1.555, 4.511, 13.723], [-6.259, 4.521, 13.759], [-10.531, 1.179, 13.891], [-1.705, 1.182, 13.889], [-10.727, -2.152, 13.883], [-6.08, 1.172, 13.904], [-3.9, 4.522, 15.896], [-12.76, 1.193, 15.993], [-8.479, 4.5, 15.981], [-8.275, 1.19, 16.022], [-3.893, 1.172, 16.003], [-12.978, -2.16, 15.994], [-1.65, 6.097, 16.078], [-1.649, 2.923, 16.075], [-6.134, 2.917, 16.106], [-6.143, -0.56, 16.111], [-10.62, -0.491, 16.133], [-10.623, 2.848, 16.138], [-1.67, 1.191, 18.293], [-6.116, 1.174, 18.32], [-10.592, 1.168, 18.406], [-1.611, 4.505, 18.461], [-6.128, 4.513, 18.522], [-10.629, -2.143, 18.424], [-3.888, 2.889, 18.304], [-8.364, 2.867, 18.344], [-12.864, 2.844, 18.325], [-3.879, -0.531, 18.313], [-8.36, -0.509, 18.349], [-12.863, -0.486, 18.323], [-3.87, 1.176, 20.511], [-8.389, 1.185, 20.576], [-12.867, 1.189, 20.632], [-3.877, 4.514, 20.718], [-8.323, 4.496, 20.732], [-12.832, -2.16, 20.599], [-6.104, 2.8, 20.728], [-10.594, 2.848, 20.705], [-1.634, 6.2, 20.682], [-6.113, -0.443, 20.719], [-10.593, -0.49, 20.704], [-1.63, 2.82, 20.687]]}}, {"contact_face": "(110)", "contact_strains_percent": [3.9, 1.8], "area_angstrom2": 64.1, "formula": "Au24Mg24Si80", "electron_barrier_eV": 0.67, "hole_barrier_eV": 0.45, "interface_energy_J_per_m2": 0.6, "k_mesh": [4, 4, 1], "largest_force_eV_per_angstrom": 0.04, "relaxation_settled": true, "thickest_mixed_layer_angstrom": 0.0, "contact_atoms": 48, "contact_atoms_over_3.6_angstrom_from_the_semiconductors": 32, "structure_from_the_learned_potential": {"lattice_angstrom": [[0.0, 6.662, 0.0], [-9.616, -3.331, 0.0], [1.446, -0.984, 38.879]], "species": ["Mg", "Mg", "Mg", "Mg", "Au", "Au", "Au", "Au", "Au", "Au", "Au", "Au", "Mg", "Mg", "Mg", "Mg", "Si", "Si", "Si", "Si", "Si", "Si", "Si", "Si", "Si", "Si", "Si", "Si", "Si", "Si", "Si", "Si", "Si", "Si", "Si", "Si", "Si", "Si", "Si", "Si", "Si", "Si", "Si", "Si", "Si", "Si", "Si", "Si", "Si", "Si", "Si", "Si", "Si", "Si", "Si", "Si", "Si", "Si", "Si", "Si", "Si", "Si", "Si", "Si", "Si", "Si", "Si", "Si", "Si", "Si", "Si", "Si", "Si", "Si", "Si", "Si", "Si", "Si", "Si", "Si", "Si", "Si", "Si", "Si", "Si", "Si", "Si", "Si", "Si", "Si", "Si", "Si", "Si", "Si", "Si", "Si", "Mg", "Mg", "Mg", "Mg", "Au", "Au", "Au", "Au", "Au", "Au", "Au", "Au", "Mg", "Mg", "Mg", "Mg", "Au", "Au", "Au", "Au", "Mg", "Mg", "Mg", "Mg", "Au", "Au", "Au", "Au", "Mg", "Mg", "Mg", "Mg"], "cartesian_positions_angstrom": [[-5.313, 3.745, -16.073], [-0.461, 0.421, -16.066], [-0.464, 3.887, -16.065], [-5.311, 0.566, -16.073], [-2.644, 2.151, -15.957], [-3.123, 5.486, -15.972], [-7.683, -1.163, -15.957], [-7.711, 2.134, -15.887], [-5.381, -1.177, -13.897], [-0.38, 2.155, -13.889], [-0.653, 5.481, -13.798], [-5.11, 2.151, -13.8], [-2.872, 3.817, -13.716], [-2.895, 0.481, -13.714], [-7.687, 3.796, -13.687], [-7.685, 0.505, -13.639], [-1.839, 5.532, -11.482], [-3.907, 2.2, -11.481], [-0.002, 2.194, -11.472], [-5.744, -1.137, -11.477], [-7.68, 2.214, -11.417], [-3.815, -0.028, -10.649], [-1.932, 3.304, -10.648], [-7.68, -0.026, -10.62], [-9.585, 3.326, -10.58], [-5.777, 3.326, -10.58], [-3.828, -0.001, -8.271], [-1.928, 3.334, -8.27], [-7.688, 0.005, -8.253], [-9.612, 3.34, -8.232], [-5.762, 3.336, -8.231], [-0.002, 4.444, -7.47], [-5.756, 1.109, -7.469], [-1.922, 1.119, -7.463], [-3.839, 4.447, -7.462], [-7.686, -2.214, -7.457], [-7.693, -2.221, -5.104], [-3.846, 4.442, -5.104], [-5.77, 1.11, -5.104], [0.0, 4.442, -5.104], [-1.923, 1.11, -5.104], [-5.77, -1.11, -4.318], [-1.923, 5.552, -4.318], [-3.846, 2.221, -4.318], [-7.693, 2.221, -4.318], [0.0, 2.221, -4.318], [-5.77, -1.11, -1.963], [-1.923, 5.552, -1.963], [-3.846, 2.221, -1.963], [-7.693, 2.221, -1.963], [0.0, 2.221, -1.963], [-3.846, 0.0, -1.178], [0.0, 6.662, -1.178], [-1.923, 3.331, -1.178], [-5.77, 3.331, -1.178], [-7.693, 0.0, -1.178], [-3.846, 0.0, 1.178], [0.0, 6.662, 1.178], [-1.923, 3.331, 1.178], [-5.77, 3.331, 1.178], [-7.693, 0.0, 1.178], [-1.923, 1.11, 1.963], [-7.693, -2.221, 1.963], [0.0, 4.442, 1.963], [-3.846, 4.442, 1.963], [-5.77, 1.11, 1.963], [-1.923, 1.11, 4.318], [-7.693, -2.221, 4.318], [0.0, 4.442, 4.318], [-3.846, 4.442, 4.318], [-5.77, 1.11, 4.318], [0.0, 2.221, 5.104], [-5.77, -1.11, 5.104], [-7.693, 2.221, 5.104], [-1.923, 5.552, 5.104], [-3.846, 2.221, 5.104], [-3.855, 2.22, 7.458], [-7.702, 2.211, 7.464], [-9.622, -1.12, 7.463], [-1.924, 5.555, 7.471], [-5.785, -1.108, 7.471], [-1.928, 3.326, 8.228], [-5.78, 3.327, 8.232], [-3.855, -0.001, 8.253], [-9.61, 3.327, 8.271], [-7.715, -0.004, 8.271], [-1.956, 3.334, 10.577], [-5.762, 3.334, 10.583], [-3.861, 0.024, 10.623], [-9.609, -3.306, 10.65], [-7.726, 0.026, 10.65], [-3.858, 4.445, 11.418], [-1.924, 1.135, 11.477], [-5.799, 1.134, 11.482], [-0.088, 4.458, 11.483], [-7.634, -2.203, 11.486], [-3.874, -0.507, 13.636], [-3.871, 2.857, 13.686], [-8.688, 2.837, 13.716], [-8.664, -0.487, 13.718], [-1.294, 4.502, 13.795], [-6.455, -2.163, 13.808], [-6.181, 1.176, 13.897], [-1.562, 1.171, 13.892], [-3.851, 4.523, 15.879], [-3.866, 1.151, 15.96], [-8.428, 1.171, 15.972], [-8.915, -2.16, 15.957], [-1.477, 6.095, 16.065], [-6.244, -0.572, 16.074], [-1.482, 2.904, 16.067], [-6.24, 2.909, 16.078], [-1.483, 1.17, 18.315], [-6.24, 1.17, 18.321], [-1.424, 4.499, 18.394], [-6.274, -2.165, 18.421], [-3.857, 2.867, 18.239], [-8.664, 2.855, 18.257], [-3.858, -0.525, 18.252], [-8.662, -0.513, 18.257], [-3.842, 1.174, 20.459], [-8.689, 1.169, 20.485], [-3.868, 4.495, 20.559], [-8.627, -2.164, 20.562], [-6.255, 2.806, 20.64], [-1.451, -0.476, 20.623], [-6.254, -0.467, 20.63], [-1.448, 2.815, 20.624]]}, "structure_relaxed_in_r2scan": {"lattice_angstrom": [[0.0, 6.662, 0.0], [-9.616, -3.331, 0.0], [1.533, -0.974, 38.83]], "species": ["Mg", "Mg", "Mg", "Mg", "Au", "Au", "Au", "Au", "Au", "Au", "Au", "Au", "Mg", "Mg", "Mg", "Mg", "Si", "Si", "Si", "Si", "Si", "Si", "Si", "Si", "Si", "Si", "Si", "Si", "Si", "Si", "Si", "Si", "Si", "Si", "Si", "Si", "Si", "Si", "Si", "Si", "Si", "Si", "Si", "Si", "Si", "Si", "Si", "Si", "Si", "Si", "Si", "Si", "Si", "Si", "Si", "Si", "Si", "Si", "Si", "Si", "Si", "Si", "Si", "Si", "Si", "Si", "Si", "Si", "Si", "Si", "Si", "Si", "Si", "Si", "Si", "Si", "Si", "Si", "Si", "Si", "Si", "Si", "Si", "Si", "Si", "Si", "Si", "Si", "Si", "Si", "Si", "Si", "Si", "Si", "Si", "Si", "Mg", "Mg", "Mg", "Mg", "Au", "Au", "Au", "Au", "Au", "Au", "Au", "Au", "Mg", "Mg", "Mg", "Mg", "Au", "Au", "Au", "Au", "Mg", "Mg", "Mg", "Mg", "Au", "Au", "Au", "Au", "Mg", "Mg", "Mg", "Mg"], "cartesian_positions_angstrom": [[-5.352, 3.714, -16.048], [-0.487, 0.408, -16.051], [-0.49, 3.911, -16.024], [-5.315, 0.578, -16.03], [-2.633, 2.183, -15.946], [-3.156, 5.422, -15.958], [-7.672, -1.158, -15.955], [-7.763, 2.111, -15.925], [-5.371, -1.186, -13.869], [-0.338, 2.134, -13.875], [-0.626, 5.542, -13.736], [-5.076, 2.163, -13.748], [-2.837, 3.819, -13.686], [-2.894, 0.466, -13.732], [-7.66, 3.765, -13.695], [-7.673, 0.516, -13.629], [-1.842, 5.534, -11.458], [-3.909, 2.199, -11.46], [-0.002, 2.194, -11.457], [-5.748, -1.138, -11.453], [-7.684, 2.215, -11.401], [-3.813, -0.031, -10.651], [-1.938, 3.303, -10.653], [-7.684, -0.027, -10.615], [-9.59, 3.32, -10.57], [-5.777, 3.322, -10.572], [-3.829, 0.008, -8.271], [-1.935, 3.338, -8.273], [-7.689, 0.008, -8.251], [-9.614, 3.347, -8.224], [-5.768, 3.345, -8.226], [-0.004, 4.444, -7.473], [-5.759, 1.112, -7.471], [-1.923, 1.122, -7.462], [-3.842, 4.452, -7.464], [-7.69, -2.211, -7.452], [-7.693, -2.221, -5.104], [-3.846, 4.442, -5.104], [-5.77, 1.11, -5.104], [0.0, 4.442, -5.104], [-1.923, 1.11, -5.104], [-5.77, -1.11, -4.318], [-1.923, 5.552, -4.318], [-3.846, 2.221, -4.318], [-7.693, 2.221, -4.318], [0.0, 2.221, -4.318], [-5.77, -1.11, -1.963], [-1.923, 5.552, -1.963], [-3.846, 2.221, -1.963], [-7.693, 2.221, -1.963], [0.0, 2.221, -1.963], [-3.846, 0.0, -1.178], [0.0, 6.662, -1.178], [-1.923, 3.331, -1.178], [-5.77, 3.331, -1.178], [-7.693, 0.0, -1.178], [-3.846, 0.0, 1.178], [0.0, 6.662, 1.178], [-1.923, 3.331, 1.178], [-5.77, 3.331, 1.178], [-7.693, 0.0, 1.178], [-1.923, 1.11, 1.963], [-7.693, -2.221, 1.963], [0.0, 4.442, 1.963], [-3.846, 4.442, 1.963], [-5.77, 1.11, 1.963], [-1.923, 1.11, 4.318], [-7.693, -2.221, 4.318], [0.0, 4.442, 4.318], [-3.846, 4.442, 4.318], [-5.77, 1.11, 4.318], [0.0, 2.221, 5.104], [-5.77, -1.11, 5.104], [-7.693, 2.221, 5.104], [-1.923, 5.552, 5.104], [-3.846, 2.221, 5.104], [-3.851, 2.212, 7.454], [-7.698, 2.209, 7.465], [-9.618, -1.122, 7.463], [-1.921, 5.55, 7.473], [-5.782, -1.112, 7.472], [-1.927, 3.316, 8.224], [-5.773, 3.317, 8.228], [-3.852, -0.008, 8.252], [-9.605, 3.324, 8.273], [-7.712, -0.008, 8.272], [-1.953, 3.339, 10.571], [-5.764, 3.337, 10.575], [-3.858, 0.024, 10.617], [-9.604, -3.306, 10.654], [-7.73, 0.027, 10.653], [-3.857, 4.444, 11.403], [-1.924, 1.134, 11.458], [-5.794, 1.134, 11.456], [-0.085, 4.456, 11.46], [-7.634, -2.204, 11.463], [-3.886, -0.523, 13.635], [-3.9, 2.89, 13.699], [-8.724, 2.836, 13.691], [-8.667, -0.474, 13.738], [-1.316, 4.442, 13.738], [-6.484, -2.171, 13.755], [-6.184, 1.177, 13.873], [-1.602, 1.189, 13.878], [-3.815, 4.541, 15.931], [-3.886, 1.15, 15.963], [-8.407, 1.234, 15.962], [-8.938, -2.192, 15.954], [-1.468, 6.069, 16.03], [-6.259, -0.584, 16.04], [-1.474, 2.915, 16.058], [-6.22, 2.938, 16.057], [-1.503, 1.148, 18.24], [-6.209, 1.168, 18.229], [-1.416, 4.505, 18.384], [-6.264, -2.138, 18.4], [-3.853, 2.872, 18.245], [-8.651, 2.862, 18.256], [-3.848, -0.536, 18.249], [-8.66, -0.509, 18.217], [-3.839, 1.151, 20.442], [-8.688, 1.171, 20.464], [-3.873, 4.51, 20.619], [-8.584, -2.135, 20.592], [-6.23, 2.806, 20.598], [-1.425, -0.468, 20.622], [-6.238, -0.452, 20.592], [-1.436, 2.806, 20.585]]}}, {"contact_face": "(100)", "contact_strains_percent": [1.8, -2.0], "area_angstrom2": 64.1, "formula": "Au24Mg30Si80", "electron_barrier_eV": 0.74, "hole_barrier_eV": 0.38, "interface_energy_J_per_m2": 0.84, "k_mesh": [4, 4, 1], "largest_force_eV_per_angstrom": 0.045, "relaxation_settled": true, "thickest_mixed_layer_angstrom": 0.0, "contact_atoms": 54, "contact_atoms_over_3.6_angstrom_from_the_semiconductors": 42, "structure_from_the_learned_potential": {"lattice_angstrom": [[0.0, 6.662, 0.0], [-9.616, -3.331, 0.0], [-1.322, 1.827, 40.881]], "species": ["Mg", "Mg", "Mg", "Mg", "Mg", "Mg", "Au", "Au", "Au", "Au", "Au", "Au", "Mg", "Mg", "Mg", "Mg", "Mg", "Mg", "Si", "Si", "Si", "Si", "Si", "Si", "Si", "Si", "Si", "Si", "Si", "Si", "Si", "Si", "Si", "Si", "Si", "Si", "Si", "Si", "Si", "Si", "Si", "Si", "Si", "Si", "Si", "Si", "Si", "Si", "Si", "Si", "Si", "Si", "Si", "Si", "Si", "Si", "Si", "Si", "Si", "Si", "Si", "Si", "Si", "Si", "Si", "Si", "Si", "Si", "Si", "Si", "Si", "Si", "Si", "Si", "Si", "Si", "Si", "Si", "Si", "Si", "Si", "Si", "Si", "Si", "Si", "Si", "Si", "Si", "Si", "Si", "Si", "Si", "Si", "Si", "Si", "Si", "Si", "Si", "Mg", "Mg", "Mg", "Mg", "Mg", "Mg", "Au", "Au", "Au", "Au", "Au", "Au", "Mg", "Mg", "Mg", "Mg", "Mg", "Mg", "Au", "Au", "Au", "Au", "Au", "Au", "Mg", "Mg", "Mg", "Mg", "Mg", "Mg", "Au", "Au", "Au", "Au", "Au", "Au"], "cartesian_positions_angstrom": [[-0.284, 5.768, -17.192], [-3.488, -0.893, -17.188], [-6.665, 2.437, -17.16], [-6.722, -0.894, -17.159], [-3.463, 2.436, -17.156], [-0.304, 2.436, -17.157], [-5.08, 0.72, -15.509], [-5.06, 4.146, -15.507], [-8.307, -2.619, -15.509], [-8.325, 0.823, -15.504], [-1.881, 4.195, -15.471], [-1.882, 0.664, -15.47], [-0.293, 2.426, -14.047], [-3.475, 2.427, -14.043], [-6.728, -0.889, -13.945], [-6.653, 2.446, -13.928], [-3.528, -0.875, -13.73], [-0.239, 5.79, -13.714], [-7.708, 2.221, -11.471], [-5.735, -1.109, -11.471], [-1.913, 5.542, -11.462], [-3.849, 2.232, -11.451], [-9.597, -1.098, -11.449], [-7.668, 0.006, -10.626], [-5.777, 3.34, -10.626], [-1.915, 3.328, -10.614], [0.001, 0.022, -10.613], [-3.827, 0.022, -10.615], [-7.681, 0.004, -8.262], [-5.768, 3.335, -8.261], [-1.917, 3.338, -8.256], [-3.838, -0.001, -8.251], [-9.611, 3.33, -8.25], [-7.687, -2.216, -7.465], [-5.763, 1.115, -7.465], [-1.918, 1.116, -7.465], [-3.843, 4.441, -7.463], [-9.608, 1.109, -7.462], [-7.693, -2.221, -5.104], [-3.846, 4.442, -5.104], [-5.77, 1.11, -5.104], [0.0, 4.442, -5.104], [-1.923, 1.11, -5.104], [-5.77, -1.11, -4.318], [-1.923, 5.552, -4.318], [-3.846, 2.221, -4.318], [-7.693, 2.221, -4.318], [0.0, 2.221, -4.318], [-5.77, -1.11, -1.963], [-1.923, 5.552, -1.963], [-3.846, 2.221, -1.963], [-7.693, 2.221, -1.963], [0.0, 2.221, -1.963], [-3.846, 0.0, -1.178], [0.0, 6.662, -1.178], [-1.923, 3.331, -1.178], [-5.77, 3.331, -1.178], [-7.693, 0.0, -1.178], [-3.846, 0.0, 1.178], [0.0, 6.662, 1.178], [-1.923, 3.331, 1.178], [-5.77, 3.331, 1.178], [-7.693, 0.0, 1.178], [-1.923, 1.11, 1.963], [-7.693, -2.221, 1.963], [0.0, 4.442, 1.963], [-3.846, 4.442, 1.963], [-5.77, 1.11, 1.963], [-1.923, 1.11, 4.318], [-7.693, -2.221, 4.318], [0.0, 4.442, 4.318], [-3.846, 4.442, 4.318], [-5.77, 1.11, 4.318], [0.0, 2.221, 5.104], [-5.77, -1.11, 5.104], [-7.693, 2.221, 5.104], [-1.923, 5.552, 5.104], [-3.846, 2.221, 5.104], [-7.697, 2.222, 7.462], [-1.933, 5.554, 7.462], [-9.623, -1.115, 7.465], [-3.853, 2.217, 7.465], [-5.777, -1.114, 7.465], [-1.928, 3.333, 8.25], [-7.702, 0.002, 8.25], [-0.007, 6.656, 8.253], [-3.859, -0.004, 8.261], [-5.772, 3.327, 8.26], [-0.014, 6.66, 10.61], [-1.927, 3.306, 10.615], [-7.715, -0.025, 10.616], [-5.767, 3.32, 10.625], [-3.876, -0.012, 10.626], [-1.948, 1.093, 11.448], [-7.699, -2.239, 11.446], [-0.015, 4.448, 11.462], [-3.836, 4.436, 11.47], [-5.809, 1.106, 11.472], [-7.977, 0.922, 13.727], [-1.644, 4.252, 13.733], [-4.776, 0.934, 13.937], [-4.843, 4.266, 13.942], [-8.03, -2.383, 14.042], [-1.596, 0.947, 14.043], [-9.619, -0.628, 15.474], [-9.618, 2.514, 15.473], [-6.443, 2.557, 15.504], [-3.179, -0.773, 15.509], [-6.428, -0.676, 15.509], [-3.196, 2.653, 15.514], [-1.583, 0.937, 17.164], [-8.039, -2.394, 17.163], [-4.787, 0.937, 17.165], [-4.84, 4.269, 17.166], [-8.017, 0.938, 17.194], [-1.604, 4.268, 17.195], [-6.417, 2.604, 18.803], [-9.617, 2.609, 18.823], [-3.208, -0.729, 18.799], [-6.414, -0.734, 18.798], [-9.616, -0.738, 18.814], [-3.21, 2.599, 18.796], [-8.012, -2.395, 20.45], [-1.608, 0.938, 20.441], [-4.814, 0.936, 20.436], [-8.012, 0.933, 20.451], [-1.603, 4.263, 20.444], [-4.814, 4.264, 20.437], [-6.412, 2.602, 22.087], [-9.619, 2.597, 22.083], [-3.209, -0.742, 22.061], [-6.408, -0.735, 22.084], [-9.616, -0.73, 22.087], [-3.21, 2.608, 22.07]]}, "structure_relaxed_in_r2scan": {"lattice_angstrom": [[0.0, 6.662, 0.0], [-9.616, -3.331, 0.0], [-1.319, 1.811, 40.719]], "species": ["Mg", "Mg", "Mg", "Mg", "Mg", "Mg", "Au", "Au", "Au", "Au", "Au", "Au", "Mg", "Mg", "Mg", "Mg", "Mg", "Mg", "Si", "Si", "Si", "Si", "Si", "Si", "Si", "Si", "Si", "Si", "Si", "Si", "Si", "Si", "Si", "Si", "Si", "Si", "Si", "Si", "Si", "Si", "Si", "Si", "Si", "Si", "Si", "Si", "Si", "Si", "Si", "Si", "Si", "Si", "Si", "Si", "Si", "Si", "Si", "Si", "Si", "Si", "Si", "Si", "Si", "Si", "Si", "Si", "Si", "Si", "Si", "Si", "Si", "Si", "Si", "Si", "Si", "Si", "Si", "Si", "Si", "Si", "Si", "Si", "Si", "Si", "Si", "Si", "Si", "Si", "Si", "Si", "Si", "Si", "Si", "Si", "Si", "Si", "Si", "Si", "Mg", "Mg", "Mg", "Mg", "Mg", "Mg", "Au", "Au", "Au", "Au", "Au", "Au", "Mg", "Mg", "Mg", "Mg", "Mg", "Mg", "Au", "Au", "Au", "Au", "Au", "Au", "Mg", "Mg", "Mg", "Mg", "Mg", "Mg", "Au", "Au", "Au", "Au", "Au", "Au"], "cartesian_positions_angstrom": [[-0.29, 5.773, -17.13], [-3.489, -0.889, -17.127], [-6.679, 2.441, -17.106], [-6.716, -0.889, -17.106], [-3.47, 2.444, -17.102], [-0.308, 2.444, -17.104], [-5.095, 0.737, -15.49], [-5.058, 4.139, -15.477], [-8.304, -2.598, -15.479], [-8.332, 0.808, -15.488], [-1.884, 4.186, -15.445], [-1.892, 0.688, -15.448], [-0.298, 2.433, -14.004], [-3.475, 2.432, -14.0], [-6.729, -0.888, -13.92], [-6.665, 2.44, -13.908], [-3.535, -0.869, -13.705], [-0.243, 5.792, -13.693], [-7.704, 2.224, -11.437], [-5.743, -1.108, -11.435], [-1.914, 5.542, -11.426], [-3.846, 2.236, -11.404], [-9.603, -1.095, -11.402], [-7.672, 0.009, -10.626], [-5.774, 3.34, -10.625], [-1.916, 3.331, -10.606], [0.003, 0.019, -10.623], [-3.832, 0.019, -10.624], [-7.682, 0.003, -8.256], [-5.768, 3.334, -8.255], [-1.917, 3.337, -8.244], [-3.839, -0.004, -8.251], [-9.611, 3.327, -8.25], [-7.688, -2.219, -7.471], [-5.762, 1.112, -7.471], [-1.917, 1.112, -7.471], [-3.843, 4.439, -7.467], [-9.607, 1.107, -7.467], [-7.693, -2.221, -5.104], [-3.846, 4.442, -5.104], [-5.77, 1.11, -5.104], [0.0, 4.442, -5.104], [-1.923, 1.11, -5.104], [-5.77, -1.11, -4.318], [-1.923, 5.552, -4.318], [-3.846, 2.221, -4.318], [-7.693, 2.221, -4.318], [0.0, 2.221, -4.318], [-5.77, -1.11, -1.963], [-1.923, 5.552, -1.963], [-3.846, 2.221, -1.963], [-7.693, 2.221, -1.963], [0.0, 2.221, -1.963], [-3.846, 0.0, -1.178], [0.0, 6.662, -1.178], [-1.923, 3.331, -1.178], [-5.77, 3.331, -1.178], [-7.693, 0.0, -1.178], [-3.846, 0.0, 1.178], [0.0, 6.662, 1.178], [-1.923, 3.331, 1.178], [-5.77, 3.331, 1.178], [-7.693, 0.0, 1.178], [-1.923, 1.11, 1.963], [-7.693, -2.221, 1.963], [0.0, 4.442, 1.963], [-3.846, 4.442, 1.963], [-5.77, 1.11, 1.963], [-1.923, 1.11, 4.318], [-7.693, -2.221, 4.318], [0.0, 4.442, 4.318], [-3.846, 4.442, 4.318], [-5.77, 1.11, 4.318], [0.0, 2.221, 5.104], [-5.77, -1.11, 5.104], [-7.693, 2.221, 5.104], [-1.923, 5.552, 5.104], [-3.846, 2.221, 5.104], [-7.699, 2.224, 7.47], [-1.934, 5.555, 7.47], [-9.625, -1.111, 7.474], [-3.854, 2.218, 7.474], [-5.779, -1.113, 7.474], [-1.931, 3.335, 8.257], [-7.702, 0.004, 8.257], [-0.009, 6.657, 8.252], [-3.859, -0.004, 8.263], [-5.774, 3.327, 8.262], [-0.013, 6.662, 10.615], [-1.932, 3.311, 10.633], [-7.711, -0.021, 10.634], [-5.77, 3.322, 10.633], [-3.872, -0.01, 10.636], [-1.942, 1.094, 11.415], [-7.699, -2.239, 11.412], [-0.012, 4.451, 11.436], [-3.841, 4.437, 11.446], [-5.8, 1.109, 11.445], [-7.978, 0.917, 13.72], [-1.645, 4.251, 13.728], [-4.782, 0.932, 13.934], [-4.836, 4.269, 13.94], [-8.03, -2.388, 14.022], [-1.593, 0.941, 14.024], [-9.613, -0.646, 15.475], [-9.62, 2.523, 15.476], [-6.449, 2.565, 15.503], [-3.176, -0.759, 15.519], [-6.416, -0.691, 15.515], [-3.203, 2.637, 15.508], [-1.583, 0.934, 17.143], [-8.036, -2.397, 17.142], [-4.794, 0.935, 17.145], [-4.829, 4.267, 17.144], [-8.018, 0.935, 17.167], [-1.602, 4.267, 17.167], [-6.419, 2.6, 18.763], [-9.622, 2.605, 18.783], [-3.212, -0.731, 18.761], [-6.416, -0.737, 18.758], [-9.607, -0.739, 18.774], [-3.2, 2.596, 18.759], [-8.014, -2.401, 20.392], [-1.609, 0.93, 20.383], [-4.815, 0.93, 20.377], [-8.012, 0.93, 20.395], [-1.603, 4.261, 20.388], [-4.814, 4.261, 20.38], [-6.411, 2.596, 22.013], [-9.616, 2.59, 22.008], [-3.206, -0.745, 21.988], [-6.409, -0.741, 22.01], [-9.628, -0.737, 22.012], [-3.22, 2.598, 21.998]]}}, {"contact_face": "(210)", "contact_strains_percent": [5.2, 1.8], "area_angstrom2": 51.3, "formula": "Au18Mg20Si64", "electron_barrier_eV": 0.58, "hole_barrier_eV": 0.54, "interface_energy_J_per_m2": 0.79, "k_mesh": [4, 4, 1], "largest_force_eV_per_angstrom": 0.028, "relaxation_settled": true, "thickest_mixed_layer_angstrom": 0.0, "contact_atoms": 38, "contact_atoms_over_3.6_angstrom_from_the_semiconductors": 26, "structure_from_the_learned_potential": {"lattice_angstrom": [[0.0, 6.662, 0.0], [-7.693, 0.0, 0.0], [4.054, 2.418, 38.879]], "species": ["Mg", "Mg", "Au", "Au", "Mg", "Mg", "Au", "Au", "Mg", "Mg", "Si", "Si", "Si", "Si", "Si", "Si", "Si", "Si", "Si", "Si", "Si", "Si", "Si", "Si", "Si", "Si", "Si", "Si", "Si", "Si", "Si", "Si", "Si", "Si", "Si", "Si", "Si", "Si", "Si", "Si", "Si", "Si", "Si", "Si", "Si", "Si", "Si", "Si", "Si", "Si", "Si", "Si", "Si", "Si", "Si", "Si", "Si", "Si", "Si", "Si", "Si", "Si", "Si", "Si", "Si", "Si", "Si", "Si", "Si", "Si", "Si", "Si", "Si", "Si", "Mg", "Mg", "Au", "Au", "Mg", "Mg", "Au", "Au", "Mg", "Mg", "Au", "Au", "Mg", "Mg", "Au", "Au", "Mg", "Mg", "Au", "Au", "Mg", "Mg", "Au", "Au", "Mg", "Mg", "Au", "Au"], "cartesian_positions_angstrom": [[-1.837, 3.722, -16.007], [-1.882, 0.512, -16.005], [-4.071, 5.392, -15.274], [-4.279, 2.14, -15.279], [-6.31, 3.874, -14.251], [-6.273, 0.334, -14.244], [-0.676, 2.096, -13.914], [-1.121, 5.49, -13.889], [-3.076, 3.667, -13.317], [-3.202, 0.552, -13.315], [-5.75, 5.573, -11.632], [-0.07, 2.192, -11.532], [-1.822, 5.511, -11.431], [-3.881, 2.202, -11.265], [-5.847, 3.361, -10.691], [-7.614, 6.663, -10.63], [-3.831, 6.581, -10.599], [-1.916, 3.298, -10.528], [-5.795, 3.347, -8.3], [-7.666, 6.67, -8.264], [-3.832, 6.647, -8.237], [-1.911, 3.344, -8.192], [-5.755, 1.126, -7.476], [-1.903, 1.105, -7.467], [-3.864, 4.427, -7.462], [-7.681, 4.462, -7.45], [-5.77, 1.11, -5.104], [0.0, 4.442, -5.104], [-1.923, 1.11, -5.104], [-3.846, 4.442, -5.104], [-3.846, 2.221, -4.318], [-5.77, 5.552, -4.318], [0.0, 2.221, -4.318], [-1.923, 5.552, -4.318], [-3.846, 2.221, -1.963], [-5.77, 5.552, -1.963], [0.0, 2.221, -1.963], [-1.923, 5.552, -1.963], [-1.923, 3.331, -1.178], [-3.846, 6.662, -1.178], [-5.77, 3.331, -1.178], [0.0, 6.662, -1.178], [-1.923, 3.331, 1.178], [-3.846, 6.662, 1.178], [-5.77, 3.331, 1.178], [0.0, 6.662, 1.178], [0.0, 4.442, 1.963], [-1.923, 1.11, 1.963], [-3.846, 4.442, 1.963], [-5.77, 1.11, 1.963], [0.0, 4.442, 4.318], [-1.923, 1.11, 4.318], [-3.846, 4.442, 4.318], [-5.77, 1.11, 4.318], [-5.77, 5.552, 5.104], [0.0, 2.221, 5.104], [-1.923, 5.552, 5.104], [-3.846, 2.221, 5.104], [-0.012, 2.204, 7.448], [-3.83, 2.228, 7.461], [-5.793, 5.556, 7.465], [-1.936, 5.535, 7.475], [-5.78, 3.318, 8.19], [-3.863, 0.009, 8.236], [-0.028, 6.658, 8.26], [-1.902, 3.315, 8.294], [-5.779, 3.366, 10.524], [-3.865, 0.081, 10.598], [-0.086, 0.001, 10.624], [-1.849, 3.304, 10.682], [-3.814, 4.46, 11.267], [-5.879, 1.152, 11.421], [-7.628, 4.47, 11.525], [-1.95, 1.093, 11.624], [-4.542, 6.095, 13.31], [-4.644, 2.985, 13.313], [-6.61, 1.171, 13.874], [-7.048, 4.543, 13.911], [-1.455, 6.306, 14.229], [-1.43, 2.773, 14.23], [-3.455, 4.511, 15.272], [-3.652, 1.24, 15.264], [-5.861, 6.14, 15.997], [-5.891, 2.922, 16.004], [-0.461, 1.192, 16.365], [-0.569, 4.545, 16.521], [-2.701, 2.835, 17.344], [-2.716, 6.236, 17.327], [-4.946, 4.529, 18.13], [-5.007, 1.201, 18.104], [-7.33, 2.858, 18.655], [-7.331, 6.211, 18.647], [-1.838, 4.527, 19.436], [-1.845, 1.204, 19.443], [-4.055, 2.858, 20.22], [-4.044, 6.204, 20.217], [-6.427, 4.539, 20.734], [-6.367, 1.192, 20.762], [-0.956, 2.83, 21.553], [-0.983, 6.229, 21.53], [-3.111, 4.511, 22.343], [-3.222, 1.215, 22.492]]}, "structure_relaxed_in_r2scan": {"lattice_angstrom": [[0.0, 6.662, 0.0], [-7.693, 0.0, 0.0], [4.11, 2.392, 38.843]], "species": ["Mg", "Mg", "Au", "Au", "Mg", "Mg", "Au", "Au", "Mg", "Mg", "Si", "Si", "Si", "Si", "Si", "Si", "Si", "Si", "Si", "Si", "Si", "Si", "Si", "Si", "Si", "Si", "Si", "Si", "Si", "Si", "Si", "Si", "Si", "Si", "Si", "Si", "Si", "Si", "Si", "Si", "Si", "Si", "Si", "Si", "Si", "Si", "Si", "Si", "Si", "Si", "Si", "Si", "Si", "Si", "Si", "Si", "Si", "Si", "Si", "Si", "Si", "Si", "Si", "Si", "Si", "Si", "Si", "Si", "Si", "Si", "Si", "Si", "Si", "Si", "Mg", "Mg", "Au", "Au", "Mg", "Mg", "Au", "Au", "Mg", "Mg", "Au", "Au", "Mg", "Mg", "Au", "Au", "Mg", "Mg", "Au", "Au", "Mg", "Mg", "Au", "Au", "Mg", "Mg", "Au", "Au"], "cartesian_positions_angstrom": [[-1.865, 3.706, -15.984], [-1.911, 0.548, -15.989], [-4.069, 5.401, -15.275], [-4.324, 2.134, -15.253], [-6.336, 3.904, -14.225], [-6.315, 0.324, -14.226], [-0.681, 2.106, -13.91], [-1.176, 5.489, -13.884], [-3.094, 3.649, -13.3], [-3.193, 0.572, -13.3], [-5.751, 5.555, -11.624], [-0.049, 2.18, -11.534], [-1.806, 5.509, -11.43], [-3.872, 2.186, -11.242], [-5.837, 3.342, -10.692], [-7.609, 6.654, -10.626], [-3.825, 6.56, -10.611], [-1.899, 3.293, -10.541], [-5.792, 3.344, -8.302], [-7.662, 6.668, -8.265], [-3.83, 6.642, -8.243], [-1.907, 3.343, -8.202], [-5.754, 1.123, -7.479], [-1.9, 1.102, -7.47], [-3.862, 4.425, -7.465], [-7.678, 4.456, -7.451], [-5.77, 1.11, -5.104], [0.0, 4.442, -5.104], [-1.923, 1.11, -5.104], [-3.846, 4.442, -5.104], [-3.846, 2.221, -4.318], [-5.77, 5.552, -4.318], [0.0, 2.221, -4.318], [-1.923, 5.552, -4.318], [-3.846, 2.221, -1.963], [-5.77, 5.552, -1.963], [0.0, 2.221, -1.963], [-1.923, 5.552, -1.963], [-1.923, 3.331, -1.178], [-3.846, 6.662, -1.178], [-5.77, 3.331, -1.178], [0.0, 6.662, -1.178], [-1.923, 3.331, 1.178], [-3.846, 6.662, 1.178], [-5.77, 3.331, 1.178], [0.0, 6.662, 1.178], [0.0, 4.442, 1.963], [-1.923, 1.11, 1.963], [-3.846, 4.442, 1.963], [-5.77, 1.11, 1.963], [0.0, 4.442, 4.318], [-1.923, 1.11, 4.318], [-3.846, 4.442, 4.318], [-5.77, 1.11, 4.318], [-5.77, 5.552, 5.104], [0.0, 2.221, 5.104], [-1.923, 5.552, 5.104], [-3.846, 2.221, 5.104], [-0.018, 2.206, 7.451], [-3.834, 2.236, 7.465], [-5.796, 5.559, 7.47], [-1.942, 5.539, 7.478], [-5.788, 3.318, 8.2], [-3.867, 0.018, 8.244], [-0.034, 6.656, 8.264], [-1.905, 3.318, 8.3], [-5.799, 3.37, 10.539], [-3.875, 0.099, 10.613], [-0.092, 0.008, 10.624], [-1.864, 3.32, 10.688], [-3.826, 4.474, 11.25], [-5.895, 1.154, 11.425], [-7.652, 4.481, 11.529], [-1.95, 1.11, 11.622], [-4.551, 6.081, 13.301], [-4.638, 3.007, 13.301], [-6.56, 1.172, 13.878], [-7.054, 4.545, 13.912], [-1.421, 6.328, 14.228], [-1.406, 2.75, 14.221], [-3.421, 4.527, 15.253], [-3.669, 1.248, 15.279], [-5.845, 6.113, 15.989], [-5.881, 2.949, 15.987], [-0.408, 1.189, 16.375], [-0.577, 4.538, 16.541], [-2.673, 2.81, 17.323], [-2.687, 6.259, 17.311], [-4.862, 4.53, 18.113], [-5.023, 1.201, 18.043], [-7.303, 2.844, 18.658], [-7.306, 6.21, 18.65], [-1.827, 4.525, 19.426], [-1.837, 1.201, 19.433], [-4.054, 2.848, 20.195], [-4.048, 6.208, 20.189], [-6.494, 4.528, 20.737], [-6.326, 1.185, 20.802], [-0.959, 2.792, 21.544], [-0.983, 6.243, 21.527], [-3.074, 4.511, 22.298], [-3.235, 1.203, 22.469]]}}], "notes_on_the_results": {"notes": ["the search could add or remove atoms at the chemical potentials given, as if from a reservoir, and the interface energy includes what that gained; had the two crystals been their only source, with pure elements left over, the same cells would give 0.86 J/m², or less if those elements reacted in turn"]}, "run_times": ["structure search with the learned potential PET-MAD, 7 runs (101 to 184 atoms): 501 to 1,165 s each on 16 vCPUs (AMD EPYC).", "r²SCAN relaxation in our DFT code, 4 runs (102 to 184 atoms): 74 to 199 s each on 16 vCPUs (AMD EPYC).", "r²SCAN single point in our DFT code (184 atoms): 653 s on 16 vCPUs (AMD EPYC).", "r²SCAN single point in our DFT code, 3 runs (102 to 134 atoms): 100 to 149 s each on 16 vCPUs (AMD EPYC, Intel Xeon)."]}